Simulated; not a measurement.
{"formula": "Sc3AuO", "space_group": "I4/mcm", "property": "orbital make-up of the electronic states", "method": {"name": "r²SCAN, with Löwdin's projections of the states", "program": "our DFT code", "known_error": "In our tests on 61 crystals, our DFT code and VASP agreed within 0.05 eV on a centre and 1 point on a share nine times in ten, but another choice of orbitals often changes a share by 10 to 60% of itself, and typically moves a centre by 0.1 eV, or by 0.3 for an early metal's d and 0.7 for a metal's p."}, "notes": ["Our DFT code projects the states on free atoms' orbitals, made orthogonal by Löwdin's method, and our own script averages over energy, so counts and shares are approximate.", "A shell's centre is the mean energy of the middle 80% of its filled states, over all its element's atoms, and its marks are the means around their 10% and 90% points. Its count includes its share of the bonds, so a formally empty shell has one too.", "What a shell has below the lowest energy that is counted, as in the 2s bands of N, O and F, is left out, so its count can be short.", "Energies are from the Fermi level, and states are counted down to −12 eV. A shell may have gaps between its marks, so its centre is a mean and needn't be a level. Weight in a distant band can pull a mark far out, and the centre too.", "Densities of states are of both spins, and are converged to about 5%, except beside narrow peaks and in dips. Those at the Fermi level are averaged over about 0.1 eV, so beside a steep edge they take in its tail.", "The rest of the states lies in shells that aren't named, such as most elements' outer s, or in no orbital, as between the atoms. Most metals' empty p shells aren't projected on, so their neighbours' counts and shares take in part of that weight.", "The d shell of Sc is wide enough to take in part of the neighbours' states, so its weight in the filled states and at the Fermi level can be too high.", "These states are calculated without spin–orbit coupling, which would split Au 5d."], "structure": {"cell": {"a": 6.121, "c": 8.853}, "sites": [["Sc", "4a", 0, 0, 0.25], ["Sc", "8h", 0.1991, 0.6991, 0], ["Au", "4b", 0, 0.5, 0.25], ["O", "4c", 0, 0, 0]], "relaxed_in": "r²SCAN", "starting_structure": "a calculated one from the Open Quantum Materials Database"}, "values": {"filled_shells": {"Sc 3d": {"electrons_per_atom": 1.8, "centre_eV": -2.21, "lower_mark_eV": -6.6, "upper_mark_eV": -0.4}, "Au 5d": {"electrons_per_atom": 9.5, "centre_eV": -5.16, "lower_mark_eV": -5.4, "upper_mark_eV": -4.8}, "O 2p": {"electrons_per_atom": 5.0, "centre_eV": -6.99, "lower_mark_eV": -7.6, "upper_mark_eV": -6.0}}, "states_at_the_fermi_level_per_eV_per_atom": 0.25, "mean_states_per_eV_per_atom_in_ranges_from_the_fermi_level": {"−1.5 to 0 eV": 0.57, "−0.3 to 0 eV": 0.27, "0 to 0.3 eV": 0.29, "0 to 1.5 eV": 0.84}, "shares_at_the_fermi_level_percent": {"Sc 3d": 82, "Au 5d": 3, "O 2p": 1, "the rest": 14}, "states_at_the_fermi_level_per_eV_per_atom_of_its_element": {"Sc 3d": 0.34, "Au 5d": 0.039, "O 2p": 0.01}}, "ground_state": {"method": "r²SCAN", "program": "our DFT code", "energy_above_hull_meV_per_atom": 0, "magnetic_order": "none"}, "notes_on_the_results": {"notes": ["Within 1.5 eV of the Fermi level the density of states, per eV and atom and averaged over about 0.1 eV, is highest (1.42) at +1.30 eV. Within 1.5 eV of the Fermi level it is lowest (0.25) at the Fermi level."]}, "run_times": {"this_property": ["Our DFT code, r²SCAN single point with density of states (10 atoms, 8×8×8 k-mesh, 15×15×15 k-mesh for the density of states): 19 s on 16 vCPUs (AMD EPYC)."]}}